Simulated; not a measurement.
{"formula": "Fr3Fe2Br8", "space_group": "Cm", "property": "refractive index and optical absorption", "method": {"name": "r²SCAN+U+rVV10 by independent particles, moved to HSE06's gap, without excitons, local fields, phonons or spin–orbit coupling", "program": "dft", "known_error": "We have no test on magnets, and in our tests on 54 other crystals with direct gaps over 1.2 eV, it missed the refractive index measured below the gap by 3% on average."}, "notes": ["HSE06 can hold up moments and open a false gap in a compound that is really a metal, as many with one d electron or a mixed valence are.", "The onsets share the error of HSE06's gap. In our tests on 44 magnetic insulators of 3d metals, HSE06 missed the measured gap, mostly an edge of absorption, by 0.7 eV on average, and was usually too wide.", "Coordinates of k are in the reciprocal axes of the conventional cell.", "The remaining notes are on the crystal's structure and ground state.", "Nearly all the compounds of Fr from which the hull is built are copies of like elements' compounds, so a missing competing phase is likelier than usual.", "In our tests on five chlorides and bromides, the gap in r²SCAN with a U was up to 1.5 eV too narrow.", "r²SCAN+U+rVV10 can choose the wrong magnetic order, or give one to a crystal that really has none.", "With a U, an order of the d orbitals can distort a crystal far more than it really does."], "caution": "Some of these results are doubtful; see the notes after them.", "structure": {"cell": {"a": 13.268, "b": 7.6, "c": 10.796, "beta": 113.15}, "sites": [["Fr", "2a", 0, 0, 0], ["Fr", "2a", 0.1832, 0, 0.5991], ["Fr", "2a", 0.4104, 0, 0.2486], ["Fe", "2a", 0.6187, 0, 0.844], ["Fe", "2a", 0.7951, 0, 0.3945], ["Br", "2a", 0.4686, 0, 0.9088], ["Br", "2a", 0.5627, 0, 0.6096], ["Br", "2a", 0.8986, 0, 0.6389], ["Br", "2a", 0.9298, 0, 0.2909], ["Br", "4b", 0.1758, 0.2463, 0.3025], ["Br", "4b", 0.2267, 0.2476, 0.9303]], "relaxed_in": "r²SCAN+U+rVV10 (U = 2.5 eV on Fe)", "starting_structure": "a guess, made by putting other elements into another crystal's structure, with its cell estimated from like compounds, by learned potentials and a fit to DFT's volumes"}, "values": {"refractive_index_at_long_wavelengths": 1.8, "electronic_permittivity": 3.25, "refractive_index_at_589_nm": 1.86, "refractive_index_at_589_nm_by_polarisation": {"nearly perpendicular to the bc plane": 1.85, "along b": 1.85, "at 10° from c": 1.87}, "birefringence_at_long_wavelengths": 0.027, "birefringence_at_589_nm": 0.02, "abbe_number": null, "onset_of_direct_absorption_at_1_per_μm_eV": 1.28, "onset_above_band_gap_eV": 0.31, "onset_of_direct_absorption_at_10_per_μm_eV": 3.33, "direct_absorption_at_589_nm_per_μm": 0, "efficiency_of_an_ideal_solar_cell_0.5_μm_thick_by_direct_absorption_percent": 5.9}, "ground_state": {"method": "r²SCAN+U+rVV10", "program": "dft", "energy_above_hull_meV_per_atom": 41, "magnetic_order": "ferromagnetic", "kind_of_order_is_decided_in_this_method": false}, "notes_on_the_results": {"notes": ["Every transition is moved up by 0.63 eV, which makes the least direct gap 0.98 eV, as in HSE06. That is also its band gap.", "The transition across r²SCAN+U+rVV10's least direct gap, at the zone-boundary point k = (1, 0, −0.5), is forbidden or nearly so: its Kane energy 2|p|²/m is under 0.01 eV. No transition at that point up to 3.0 eV higher has a mean Kane energy of 1 eV.", "Direct absorption that is under 1 per μm, but can still matter in a thick piece, begins at the least direct gap of 0.98 eV.", "Some polarisation reaches 1 per μm at 1.24 eV, but from 1.39 to 2.47 eV none does, and only at 3.08 eV do they all. The first polarisation lies perpendicular to the ab plane and the last at 6° from a, 84° apart. In between, the strongest absorption falls back to 0.00 per μm, at 1.59 eV.", "Up to 8 eV, the mean ε₂, smoothed by 0.1 eV, has 5 peaks, of which the lowest in energy and the most prominent are 0.16 at 1.3 eV, 1.6 at 3.5 eV, 0.97 at 4.3 eV and 1.4 at 5.1 eV.", "The mean index rises by 0.0717 from 656 to 486 nm, for an Abbe number of 12.0, which doesn't count, since the crystal absorbs at or near those wavelengths.", "Sunlight (AM1.5G) offers 49.6 mA/cm² above the band gap of 0.98 eV, of which a film 500 nm thick on a mirror, with no reflection at its front, absorbs 9.9. With only the radiative loss of a perfect absorber with that gap, a film's efficiency would be 5.9%. That is as uncertain as the absorption near the edge.", "The shift exceeds the gap that it corrects, so the strength of the absorption near the edge is uncertain. Where that absorption is strong, the index is uncertain too, even at long wavelengths. In a magnet one shift for all transitions is crude, and those within an ion's own shell, which colour many such crystals, are missing.", "A weaker band lies below the main absorption, and the onset at 1 per μm may be either's.", "The remaining notes are on the crystal's structure and ground state.", "The crystal's relaxation began in space group R-3m with 13 atoms in the primitive cell, and didn't keep that symmetry.", "The magnetic order is undecided, since the lowest states are too close to rank with confidence."]}, "run_times": {"this_property": ["HSE06 single point with band energies, 2 runs (13 atoms, 15 k-points, bands at 5 k-points, spin-polarised): 33 to 64 s each on 32 vCPUs (Intel Xeon).", "PBEsol+U single point, 2 runs (13 atoms, 9 k-points, spin-polarised): 36 to 46 s each on 4 vCPUs (Intel Xeon).", "PBEsol+U search for the lowest filling of the orbitals (13 atoms, 9 k-points, spin-polarised, light settings): 4.4 min on 4 vCPUs (Intel Xeon).", "r²SCAN+U+rVV10 single point with independent-particle optics, 2 runs (13 atoms, 90 k-points, spin-polarised): 2.6 min (1 k-point for the optics, 29 empty bands) and 23 min (94 empty bands, k·p interpolation between the k-points) on 16 vCPUs (Intel Xeon).", "Together these used 8.0 vCPU-hours."]}}